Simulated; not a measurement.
{"formula": "TaRuAu", "space_group": "I4mm", "property": "optical response and colour of a metal", "method": {"name": "r²SCAN", "program": "dft", "known_error": "In our tests on 21 metals, its reflectance near 633 nm missed the measured one by 4 percentage points in the median, but by 19 to 28 in copper, TiN and AuAl₂, and in an earlier test by 38 in VN."}, "notes": ["The spectrum is that of independent particles, without local fields or spin–orbit coupling. The free electrons' damping isn't calculated, but taken as 0.1 eV. The transitions between bands are smeared by 0.1 eV, and their lifetimes, which would smooth peaks and dips, are left out.", "A reflectance is a flat surface's at normal incidence, and the colour is that of its mirror reflection in daylight. They and ε are means over polarisations. The film is free-standing and has that mean ε, and the sunlight is AM1.5G. The sphere is far smaller than the wavelength, and a value for a range is a mean over photon energy. The dip is the lowest clear local minimum from 390 to 750 nm, and its place is only rough.", "r²SCAN puts the filled d bands of Au too high, so any transitions from them begin too low, in a true metal by some tenths of an eV."], "caution": "Some of these results are doubtful; see the notes after them.", "structure": {"cell": {"a": 3.31, "c": 8.94}, "sites": [["Ta", "2a", 0, 0, 0], ["Ru", "2a", 0, 0, 0.3632], ["Au", "2a", 0, 0, 0.6781]], "relaxed_in": "r²SCAN", "starting_structure": "a calculated one from the Alexandria database"}, "values": {"unscreened_plasma_energy_of_free_electrons_eV": null, "polarisation_of_plasmon_and_onset": "none, as they are those of the mean ε", "lowest_plasmon_eV": null, "interband_onset_eV": null, "reflectance_percent": {"450 nm": 57, "550 nm": 58, "633 nm": 54, "650 nm": 53}, "permittivity_at_633_nm": {"ε1": 32, "ε2": 22}, "dip_in_reflectance": {"wavelength_nm": 740, "reflectance_percent": 48}, "interband_ε2": {"0.5 eV": 12, "0.75 eV": 26, "1 eV": 32, "1.25 eV": 25, "1.5 eV": 20, "2 eV": 24, "3 eV": 28, "5 eV": 11}, "colour_CIELAB": {"L*": 81, "a*": -3, "b*": 0, "C*": 3}, "sunlight_absorbed_by_an_opaque_piece_percent": 45, "daylight_through_a_10_nm_film_percent": 11, "width_of_hyperbolic_range_eV": 0.0, "absorption_of_a_small_sphere_in_water_um2_per_um3": {"400 to 700 nm": 6.3, "700 to 1350 nm": 2.6}, "mean_interband_ε2_from_800_to_2500_nm": 25}, "ground_state": {"method": "r²SCAN", "program": "dft", "energy_above_hull_meV_per_atom": 68, "magnetic_order": "none"}, "notes_on_the_results": {"notes": ["In this method it is a semimetal, whose few free carriers depend on how the Fermi level is smeared. Their plasma energy comes out about 1.1 eV (1.0 across c and 1.2 along c), which is too rough to count as a value, and the plasmon gets none either.", "Up to 8 eV, the mean ε₂ of the transitions between bands has local peaks of 33 at 1.0 eV and 38 at 2.4 eV. It is already over 1 at 0.3 eV, the lowest energy that is looked at, so no onset is given.", "At 633 nm, depending on the polarisation, it reflects 53% across c and 56% along c, a contrast of 4 points by the unrounded values.", "Between 0.5 and 5 eV, a small sphere of it in water absorbs with its most prominent peak at 1.60 eV, where its cross-section for each volume is 3.4 μm² per μm³ and ε is 17 + 21i for the polarisation that absorbs most. By 5 eV that cross-section has risen further, to 46. The sphere's plasmon needs ε₁ near −3.5 and a small ε₂.", "From 4.04 eV to 4.48 eV, ε₁ is negative for one polarisation and positive for another, and that is the widest of several such stretches. But to count as hyperbolic it has to be larger in size than ε₂ in both, and no such range is 0.05 eV wide. Within that stretch it comes nearest at 4.28 eV, where ε is −2.8 + 16i across c and 2.9 + 17i along c.", "The remaining notes are on the crystal's structure and ground state.", "The ground state's bands, in r²SCAN, touch or overlap only slightly, and that functional can close a real gap."]}, "run_times": {"this_property": ["r²SCAN single point with independent-particle optics (3 atoms, 1,200 k-points, 300-point k-mesh for the optics, 50 bands, k·p interpolation between the k-points): 25 s on 4 vCPUs (AMD EPYC)."]}}